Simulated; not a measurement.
{"formula": "Hf4AuGeN2", "space_group": "P-6m2", "property": "electric field gradients and quadrupole couplings", "method": {"name": "r²SCAN", "program": "dft", "known_error": "These runs use's own PAW data, which differ from the ground state's."}, "notes": ["The gradients are for atoms at rest. Vzz is the tensor's principal value of largest size. A coupling is the size of eQVzz/h, for the isotope's tabulated quadrupole moment Q (Stone, IAEA, INDC(NDS)-0833, 2021). A site's number counts its element's sites in the structure's order.", "Spin–orbit coupling is left out, which can move the gradients at and beside Hf and Au. In our tests it moved some heavy elements' by next to nothing, and Bi's in Bi₂Se₃ by over half."], "caution": "Some of these results are doubtful; see the notes after them.", "values": {"sites": {"Hf1": {"Vzz_1e21_V_per_m2": 1.2, "asymmetry": 0.0, "isotope": "177Hf", "quadrupole_coupling_size_MHz": 97.6, "highest_NQR_line_MHz": 20.9}, "Hf2": {"Vzz_1e21_V_per_m2": 6.49, "asymmetry": 0.0, "isotope": "177Hf", "quadrupole_coupling_size_MHz": 529, "highest_NQR_line_MHz": 113}, "Au": {"Vzz_1e21_V_per_m2": -50.2, "asymmetry": 0.0, "Vzz_axis": "along c", "isotope": "197Au", "quadrupole_coupling_size_MHz": 665, "highest_NQR_line_MHz": 332}, "Ge": {"Vzz_1e21_V_per_m2": -17.6, "asymmetry": 0.0, "isotope": "73Ge", "quadrupole_coupling_size_MHz": 83.4, "highest_NQR_line_MHz": 13.9}, "N": {"Vzz_1e21_V_per_m2": -0.5, "asymmetry": 0.0, "isotope": "14N", "quadrupole_coupling_size_MHz": 0.247, "highest_NQR_line_MHz": 0.185}}}, "structure": {"cell": {"a": 3.244, "c": 13.61}, "sites": [["Hf", "2g", 0, 0, 0.3462], ["Hf", "2h", "1/3", "2/3", 0.1625], ["Au", "1a", 0, 0, 0], ["Ge", "1d", "1/3", "2/3", 0.5], ["N", "2i", "2/3", "1/3", 0.2522]], "relaxed_in": "r²SCAN", "starting_structure": "a calculated one from the Open Quantum Materials Database"}, "ground_state": {"method": "r²SCAN", "program": "dft", "energy_above_hull_meV_per_atom": 116, "magnetic_order": "none"}, "notes_on_the_results": {"notes": ["By Löwdin's projections in the DFT code, Au's d orbitals hold 9.52 electrons, and dxy + dx²−y² − (dxz + dyz)/2 − dz² is +0.09, with z along the axis of Vzz. These counts move charge from anions to cations, so they compare only between sites with like neighbours, and to about 0.03 electron. A positive imbalance makes Vzz more positive, but uneven p orbitals, which aren't counted, often outweigh it.", "The gradient at Au is less sure than the known error says. Those of linear gold(I) were 11 to 38% too small, and those of square-planar gold(III) up to 1.9 mm/s off, most of all where the measured one is near zero.", "At Hf1, Hf2, Ge and N, a coarser mesh of k-points may change the gradient by up to a quarter, or by 0.04 × 10²¹ V/m² where it is small."]}, "run_times": {"this_property": ["r²SCAN single point with electric field gradients (8 atoms, 3,750 k-points): 2.4 min on 4 vCPUs (Intel Xeon).", "r²SCAN single point with electric field gradients on a coarser k-mesh as a check (8 atoms, 2,000 k-points): 71 s on 4 vCPUs (Intel Xeon).", "r²SCAN single point (8 atoms, 900 k-points): 79 s on 4 vCPUs (Intel Xeon).", "Together these used 20 vCPU-minutes."]}}